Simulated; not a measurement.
{"formula": "CuFeCr4S8", "space_group": "F-43m", "property": "relaxed structure and formation energy", "method": {"name": "r²SCAN", "program": "dft", "known_error": "On compounds other than oxides and halides in our tests, it missed measured formation enthalpies by 0.06 eV per atom and volumes by 1.6% on average. Its competing phases and elements may have used any of our builds. Put on one zero, their energies agreed within 0.13 meV per atom in nine of ten, but about one magnetic run in fifty ended in another state."}, "notes": ["A learned potential took the relaxation's first steps, and DFT finished it. No distortion of lower symmetry was looked for, except any that an order of spins or orbitals brings, so the crystal may be unstable against one.", "The hull is built from a list of measured and predicted phases of these elements, in the same method. Most of those were relaxed by a learned potential and then loosely by DFT, which in a few left the potential's cell as it was.", "In our tests the cohesive energies of 22 transition metals missed by 0.4 eV per atom on average, and a compound carries its elements' errors in proportion.", "A label such as S1 counts that element's sites, in the structure's order.", "Our list of phases has no other structure of this formula, so none was compared.", "r²SCAN's large moments can open a gap in a chalcogenide or pnictide of Fe, Co or Ni that is really a metal, as FeSe is, though a real gap may also be over twice as wide.", "r²SCAN can choose the wrong magnetic order, or give one to a crystal that really has none."], "values": {"formation_energy_eV_per_atom": -0.941, "energy_above_hull_meV_per_atom": 0, "cohesive_energy_eV_per_atom": 4.24, "band_gap_eV": 0.28, "gap_is_direct": false, "least_direct_gap_eV": 0.63, "density_g_per_cm3": 3.99, "volume_Å3_per_atom": 17.36, "magnetic_order": "ferrimagnetic", "kind_of_order_is_decided_in_this_method": true, "net_moment_μB_per_formula_unit": 7.0, "dimensions_of_bonding": 3, "is_polar": false, "nearest_neighbours_Å": {"Cu–S": 2.28, "Fe–S": 2.28, "Cr–S": 2.38}, "neighbours": {"Cu": "4 S at 2.28 Å [CuS₄ tetrahedron]", "Fe": "4 S at 2.28 Å [FeS₄ tetrahedron]", "Cr": "6 S (3 at 2.38 and 3 at 2.43 Å) [CrS₆ octahedron, angles 85 to 94°]", "S1": "1 Fe at 2.28 Å and 3 Cr at 2.43 Å", "S2": "1 Cu at 2.28 Å and 3 Cr at 2.38 Å"}, "shortest_distances_of_other_pairs_Å": {"Cr–Cr": 3.44}, "lowest_mixture_of_other_formulas": [{"formula": "CuFe3Cr8S16", "space_group": "P-4m2", "share_of_atoms": 0.667, "formation_energy_eV_per_atom": -0.936, "structure_is_from": "the Materials Project"}, {"formula": "CuCr2S4", "space_group": "Fd-3m", "share_of_atoms": 0.333, "formation_energy_eV_per_atom": -0.89, "structure_is_from": "the Materials Project"}], "energy_above_that_mixture_meV_per_atom": -20}, "measured": ["Measured at an unlisted temperature: a = 9.907 Å (High Temperature Superconductor and Novel Inorganic Materials 62, 251, 1999; COD 1521718). The relaxed volume is the same. In the measured cell, the relaxed fractional coordinates put every atom within 0.04 Å of its measured place.", "The measured ordered moment of its Cr atoms is 2.76 ± 0.22 μB, by neutron diffraction (Sadykov et al., Crystallography Reports, 2001). The order that was measured isn't listed here, so this moment says nothing for or against the calculated order.", "An ordered moment that is measured by neutrons includes the orbital part, and in an antiferromagnet is lowered by zero-point fluctuations of the spins, while a calculated one is the spin within a sphere.", "Measured on Fe0.5Cu0.5Cr2S4 (alloy, F-43m): saturation moment per atom 0.4571 μB (4 K, SQUID magnetometry).", "Measured: volume 17.36 Å³/atom (diffraction)."], "structure": {"cell": {"a": 9.907}, "sites": [["Cu", "4a", 0, 0, 0], ["Fe", "4c", 0.25, 0.25, 0.25], ["Cr", "16e", 0.6272, 0.6272, 0.6272], ["S", "16e", 0.3826, 0.3826, 0.3826], ["S", "16e", 0.8669, 0.8669, 0.8669]], "relaxed_in": "r²SCAN", "before_relaxation": {"source": "a measured one from the Crystallography Open Database", "space_group": "F-43m", "cell": {"a": 9.907}, "sites": [["Cu", "4a", 0, 0, 0], ["Fe", "4c", 0.25, 0.25, 0.25], ["Cr", "16e", 0.6249, 0.6249, 0.6249], ["S", "16e", 0.3817, 0.3817, 0.3817], ["S", "16e", 0.8648, 0.8648, 0.8648]]}}, "notes_on_the_results": {"notes": ["Through its 4 S, Cu shares corners with 12 Cr. Through its 4 S, Fe shares corners with 12 Cr. Through its 6 S, Cr shares edges with 6 Cr, and corners with 3 Cu and 3 Fe.", "The formation energy is relative to fcc Cu, ferromagnetic bcc Fe, antiferromagnetic bcc Cr and orthorhombic S₈.", "The relaxed crystal is itself among the listed phases, one from the Materials Project, and the Materials Project or the COD lists a sample in its space group.", "The band gap runs from the top of the valence bands at Γ in the minority spin to the bottom of the conduction bands at Γ in the other. The least direct gap within one spin lies at X."]}, "run_times": {"relaxation_and_ground_state": ["r²SCAN single point, 3 runs (14 atoms, spin-polarised): from 33 s (4×4×4 k-mesh) to 73 s (7×7×7 k-mesh) on 4 vCPUs (AMD EPYC), summing to 2.5 min.", "r²SCAN relaxation (14 atoms, 6×6×6 k-mesh, spin-polarised, 5 steps): 85 s on 16 vCPUs (AMD EPYC).", "r²SCAN single point, 3 runs (14 atoms, 6×6×6 k-mesh): from 16 s (light settings) to 30 s (spin-polarised) on 4 vCPUs, summing to 67 s.", "r²SCAN single point, 8 runs (spin-polarised, light settings): from 7 s (14 atoms, 6×6×6 k-mesh) to 42 s (28 atoms, 108 k-points) on 16 vCPUs (AMD EPYC), summing to 3.1 min.", "r²SCAN relaxation (14 atoms, 4×4×4 k-mesh, spin-polarised, 5 steps): 34 s on 4 vCPUs (Intel Xeon).", "r²SCAN single point with band energies (14 atoms, 6×6×6 k-mesh, bands at 29 k-points, spin-polarised): 12 s on 16 vCPUs (AMD EPYC).", "r²SCAN single point with band energies (14 atoms, 6×6×6 k-mesh, bands at 5 k-points, spin-polarised): 26 s on 4 vCPUs (AMD EPYC).", "Together these used 94 vCPU-minutes."]}}